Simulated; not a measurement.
{"material": "amorphous Al₀.₇Mg₀.₃O₁.₃₅ on GaSb", "family": "amorphous insulators on silicon, germanium and other cubic channels", "design": {"channel": "GaSb", "host": "Al", "guest": "Mg", "share": 0.3, "nitrogen": 0}, "what": "one cell of amorphous Al₀.₇Mg₀.₃O₁.₃₅", "formula": "Al38Mg16O73", "method": "Quenched from the melt with the learned potential PET-MAD, which also gave the vibrations, and relaxed with its cell in r²SCAN (our DFT code). The gap with vibrations is from one snapshot, so its difference from the gap at rest is noisy. A gap is at Γ. It passes over one filled level for every 20 anions, and up to as many empty ones that are spread over fewer than ten atoms. Our DFT code is version 0.2.0, and VASP is version 6.6.1, in our patched build r10. PET-MAD gives forces in two ways, as the gradient of its energy and by a quicker direct prediction, which needn't agree with it. This cell was quenched with the gradient, and the glasses in the method's own check against measurements with the direct forces. The optical permittivity is from r²SCAN in VASP.", "check_against_measurements": {"summary": "This method failed its check, against internal photoemission from one group on 12 channels and photoemission from seven groups on silicon. Between channels, a change in the insulator's conduction edge over the channel's valence edge was 0.68 eV off (root mean square), where 0.5 was allowed and predicting no change gives 0.70. A change of insulator was 0.69 eV off for electrons, against 0.64, and 0.87 for holes, against 0.92. Without silica, both were about twice as far off as predicting no change. Against internal photoemission, the conduction edges of insulators other than silica lay 0.5 eV too low on silicon, on average, and 0.5 eV too high on germanium. Barriers for holes were 0.7 eV too high on average, and Al₂O₃'s and HfO₂'s on silicon 0.9 to 2.3 eV too high. Nine of the alloy channels weren't compared, SiGe among them. The channel's gap, which the barrier for electrons subtracts, is unchecked, as are the density, the permittivity and the bonds.", "properties": {}}, "caveats": ["By our own rule, a cell is partly crystallised if its cations' strongest Bragg peak is over half a perfect crystal's. Glassy ones have 0.15 to 0.4 of it, and some lie between.", "The hybrid's gaps of these glasses can miss those of real films by about 2 eV either way. Silica's is 9.9 eV against a measured 8.9 (Afanas'ev and Stesmans, 2000)."], "quench_ps": 13.8, "partly_crystallised": false, "density_g_cm3": 2.994, "optical_permittivity_zz": 2.725, "gap_ev": {"r2scan": 4.213, "hse06": 5.262, "dielectric_dependent_pbe0": 7.168, "dielectric_dependent_pbe0_with_vibrations": 7.002}, "cations": {"Al": {"anions_around": 4.368, "median_bond_angstrom": 1.794}, "Mg": {"anions_around": 4.75, "median_bond_angstrom": 2.044}}, "largest_force_left_ev_angstrom": 0.016, "structure_from_learned_potential": {"lattice_angstrom": [[11.258, 0.0, 0.0], [0.0, 11.258, 0.0], [0.0, 0.0, 11.258]], "sites_fractional": [["O", 0.9714, 0.981, 0.1132], ["Mg", 0.6585, 0.9795, 0.3593], ["O", 0.1962, 0.52, 0.122], ["Al", 0.7534, 0.5011, 0.3022], ["O", 0.4063, 0.6053, 0.0058], ["O", 0.6958, 0.0216, 0.1105], ["O", 0.1838, 0.9889, 0.3016], ["O", 0.0246, 0.142, 0.9638], ["Al", 0.9398, 0.8402, 0.481], ["Al", 0.1077, 0.0685, 0.0778], ["O", 0.4324, 0.208, 0.6035], ["O", 0.0044, 0.3971, 0.4807], ["O", 0.6792, 0.7953, 0.7679], ["O", 0.6739, 0.1841, 0.8653], ["Mg", 0.857, 0.8341, 0.8091], ["O", 0.3378, 0.829, 0.3906], ["Al", 0.7467, 0.6781, 0.1098], ["O", 0.8724, 0.3626, 0.9095], ["Al", 0.2413, 0.4687, 0.3633], ["Al", 0.4114, 0.8903, 0.2537], ["Al", 0.4555, 0.1586, 0.3554], ["Al", 0.9282, 0.0466, 0.3516], ["Mg", 0.1522, 0.684, 0.5488], ["Al", 0.9534, 0.2704, 0.0106], ["Al", 0.5277, 0.3429, 0.1756], ["Al", 0.1848, 0.1497, 0.2966], ["O", 0.5898, 0.1993, 0.1563], ["Al", 0.8734, 0.5251, 0.9], ["Mg", 0.292, 0.2635, 0.5256], ["Al", 0.2023, 0.3453, 0.1176], ["O", 0.8785, 0.8165, 0.6321], ["O", 0.3769, 0.375, 0.1255], ["O", 0.2113, 0.699, 0.889], ["O", 0.0403, 0.5443, 0.9146], ["Al", 0.1829, 0.0812, 0.67], ["O", 0.5331, 0.9859, 0.7882], ["O", 0.2733, 0.9931, 0.575], ["O", 0.7105, 0.5169, 0.8718], ["O", 0.5168, 0.6357, 0.7882], ["Al", 0.9714, 0.8371, 0.1848], ["Mg", 0.792, 0.2824, 0.7717], ["O", 0.9296, 0.66, 0.4826], ["O", 0.6102, 0.6949, 0.0386], ["O", 0.7842, 0.0974, 0.3156], ["Al", 0.3533, 0.5209, 0.6252], ["Al", 0.6412, 0.7421, 0.3599], ["Al", 0.8995, 0.6593, 0.641], ["Al", 0.6654, 0.4686, 0.582], ["O", 0.3051, 0.1686, 0.3898], ["Mg", 0.4535, 0.0324, 0.5964], ["O", 0.5767, 0.3755, 0.0108], ["O", 0.438, 0.151, 0.9786], ["O", 0.5389, 0.0628, 0.4457], ["O", 0.6831, 0.463, 0.4323], ["O", 0.0556, 0.6496, 0.684], ["O", 0.3243, 0.6679, 0.5824], ["O", 0.2959, 0.5164, 0.7735], ["O", 0.7286, 0.653, 0.2651], ["Mg", 0.0266, 0.5467, 0.1033], ["Al", 0.5494, 0.2528, 0.9244], ["O", 0.4852, 0.9267, 0.0417], ["Al", 0.5226, 0.8235, 0.7659], ["Al", 0.7379, 0.1556, 0.1814], ["Mg", 0.0623, 0.9878, 0.8751], ["O", 0.1978, 0.179, 0.14], ["O", 0.2699, 0.1063, 0.8029], ["O", 0.0383, 0.3605, 0.1045], ["O", 0.8438, 0.5618, 0.0564], ["Al", 0.5245, 0.0621, 0.1023], ["O", 0.7285, 0.8412, 0.442], ["O", 0.9109, 0.4872, 0.2875], ["O", 0.1968, 0.9681, 0.996], ["O", 0.4997, 0.4613, 0.599], ["O", 0.0119, 0.8235, 0.8902], ["O", 0.8361, 0.8051, 0.1049], ["Al", 0.6823, 0.0358, 0.8147], ["O", 0.7971, 0.9678, 0.901], ["O", 0.4369, 0.047, 0.2337], ["O", 0.3588, 0.552, 0.29], ["Al", 0.0645, 0.6875, 0.8358], ["Al", 0.323, 0.2305, 0.8821], ["O", 0.8669, 0.6542, 0.8053], ["O", 0.7608, 0.0275, 0.6798], ["Al", 0.4684, 0.7712, 0.0368], ["O", 0.0834, 0.7348, 0.1594], ["O", 0.9348, 0.886, 0.3243], ["O", 0.3434, 0.7822, 0.1503], ["O", 0.4097, 0.8026, 0.8782], ["Mg", 0.7467, 0.3979, 0.0514], ["Al", 0.8203, 0.9518, 0.0502], ["Al", 0.1585, 0.4488, 0.8418], ["O", 0.6682, 0.3392, 0.6682], ["Al", 0.9907, 0.536, 0.4147], ["O", 0.832, 0.252, 0.1115], ["Al", 0.0309, 0.3124, 0.6108], ["Al", 0.4289, 0.7535, 0.504], ["Al", 0.3548, 0.6479, 0.8539], ["O", 0.7444, 0.5898, 0.635], ["O", 0.5019, 0.8466, 0.6078], ["O", 0.4895, 0.3134, 0.3306], ["Mg", 0.5594, 0.5394, 0.9501], ["Al", 0.6858, 0.6372, 0.7749], ["O", 0.1466, 0.2087, 0.5901], ["O", 0.2927, 0.4354, 0.5073], ["Al", 0.9088, 0.0715, 0.6398], ["O", 0.6582, 0.4356, 0.2004], ["O", 0.4492, 0.3086, 0.8157], ["Mg", 0.5016, 0.4801, 0.3982], ["Mg", 0.1903, 0.799, 0.0298], ["O", 0.0757, 0.3949, 0.7295], ["Al", 0.5142, 0.3136, 0.6717], ["Mg", 0.3715, 0.9855, 0.9102], ["O", 0.025, 0.1615, 0.3144], ["O", 0.9282, 0.0075, 0.5011], ["Mg", 0.2248, 0.7019, 0.2698], ["Al", 0.2159, 0.9288, 0.4421], ["O", 0.5601, 0.8472, 0.2779], ["O", 0.1396, 0.5893, 0.387], ["Al", 0.3472, 0.5275, 0.1309], ["Mg", 0.7091, 0.8728, 0.6065], ["Mg", 0.9997, 0.3292, 0.2858], ["O", 0.9055, 0.2268, 0.6538], ["O", 0.5336, 0.6592, 0.4377], ["O", 0.0421, 0.0254, 0.7134], ["O", 0.1022, 0.8323, 0.485], ["O", 0.1797, 0.3478, 0.2894], ["O", 0.2232, 0.3378, 0.94]]}, "structure_after_r2scan": {"lattice_angstrom": [[10.772, -0.044, 0.013], [-0.044, 11.443, 0.09], [0.013, 0.09, 11.619]], "sites_fractional": [["O", 0.973, 0.9802, 0.1103], ["Mg", 0.6777, 0.9761, 0.3742], ["O", 0.1953, 0.5333, 0.1355], ["Al", 0.7466, 0.5052, 0.3078], ["O", 0.3996, 0.5868, 0.9962], ["O", 0.6973, 0.0481, 0.0848], ["O", 0.1389, 0.0086, 0.333], ["O", 0.015, 0.1459, 0.9639], ["Al", 0.9292, 0.8341, 0.4786], ["Al", 0.1081, 0.0708, 0.0687], ["O", 0.4479, 0.2089, 0.6101], ["O", 0.0124, 0.4162, 0.506], ["O", 0.6744, 0.7888, 0.7724], ["O", 0.6883, 0.1817, 0.8525], ["Mg", 0.8542, 0.8276, 0.8045], ["O", 0.343, 0.8483, 0.398], ["Al", 0.743, 0.6815, 0.115], ["O", 0.8572, 0.3659, 0.9247], ["Al", 0.2425, 0.4687, 0.3557], ["Al", 0.4211, 0.8829, 0.2606], ["Al", 0.4636, 0.1541, 0.3387], ["Al", 0.9602, 0.0359, 0.3495], ["Mg", 0.1452, 0.6795, 0.5377], ["Al", 0.951, 0.2743, 0.0123], ["Al", 0.5261, 0.3386, 0.1879], ["Al", 0.1746, 0.1658, 0.3046], ["O", 0.5826, 0.1897, 0.1942], ["Al", 0.8628, 0.5262, 0.9007], ["Mg", 0.3156, 0.2679, 0.514], ["Al", 0.2055, 0.3411, 0.1184], ["O", 0.8801, 0.8088, 0.6338], ["O", 0.3762, 0.3734, 0.1248], ["O", 0.2059, 0.693, 0.8813], ["O", 0.0381, 0.5381, 0.9122], ["Al", 0.1925, 0.0943, 0.6731], ["O", 0.5311, 0.9821, 0.793], ["O", 0.2744, 0.0034, 0.5774], ["O", 0.6967, 0.5262, 0.8684], ["O", 0.4949, 0.6448, 0.7671], ["Al", 0.9637, 0.8388, 0.1832], ["Mg", 0.82, 0.2864, 0.7691], ["O", 0.9287, 0.6562, 0.4836], ["O", 0.6008, 0.6875, 0.0477], ["O", 0.8026, 0.0694, 0.2986], ["Al", 0.3522, 0.5235, 0.6244], ["Al", 0.6494, 0.7432, 0.3635], ["Al", 0.9002, 0.6548, 0.6393], ["Al", 0.6706, 0.4684, 0.5829], ["O", 0.3084, 0.1645, 0.3869], ["Mg", 0.4606, 0.039, 0.5845], ["O", 0.5925, 0.3575, 0.024], ["O", 0.448, 0.1533, 0.9831], ["O", 0.5464, 0.0657, 0.436], ["O", 0.6793, 0.4682, 0.4365], ["O", 0.0605, 0.6368, 0.6785], ["O", 0.3211, 0.6662, 0.5762], ["O", 0.2842, 0.5071, 0.7662], ["O", 0.7332, 0.655, 0.267], ["Mg", 0.0292, 0.5541, 0.0869], ["Al", 0.5683, 0.2494, 0.9244], ["O", 0.4919, 0.9293, 0.0393], ["Al", 0.5128, 0.8246, 0.7668], ["Al", 0.7438, 0.1504, 0.1885], ["Mg", 0.0457, 0.9957, 0.8677], ["O", 0.1881, 0.1774, 0.1462], ["O", 0.2762, 0.1132, 0.8061], ["O", 0.0411, 0.3687, 0.0955], ["O", 0.8383, 0.5665, 0.0557], ["Al", 0.5214, 0.0618, 0.1043], ["O", 0.7409, 0.8322, 0.452], ["O", 0.9063, 0.4796, 0.2954], ["O", 0.1956, 0.9733, 0.9873], ["O", 0.5031, 0.4592, 0.6108], ["O", 0.0173, 0.8229, 0.8801], ["O", 0.8228, 0.8144, 0.1028], ["Al", 0.6865, 0.0349, 0.8093], ["O", 0.8079, 0.9658, 0.8937], ["O", 0.4248, 0.0356, 0.2288], ["O", 0.3698, 0.5458, 0.2828], ["Al", 0.0557, 0.679, 0.8242], ["Al", 0.3297, 0.2331, 0.8844], ["O", 0.8769, 0.6517, 0.8056], ["O", 0.7584, 0.0158, 0.6754], ["Al", 0.4666, 0.7783, 0.0374], ["O", 0.0732, 0.738, 0.1392], ["O", 0.9385, 0.8716, 0.3228], ["O", 0.3558, 0.7763, 0.1594], ["O", 0.4094, 0.7985, 0.888], ["Mg", 0.7575, 0.4011, 0.0749], ["Al", 0.8173, 0.9574, 0.0418], ["Al", 0.1476, 0.4383, 0.8389], ["O", 0.6862, 0.3466, 0.6731], ["Al", 0.9885, 0.5329, 0.4168], ["O", 0.8411, 0.2594, 0.1334], ["Al", 0.0332, 0.3131, 0.6148], ["Al", 0.4269, 0.76, 0.5065], ["Al", 0.3513, 0.6385, 0.8532], ["O", 0.7398, 0.5929, 0.6381], ["O", 0.5032, 0.851, 0.6097], ["O", 0.4811, 0.3167, 0.3365], ["Mg", 0.5629, 0.5254, 0.9732], ["Al", 0.6631, 0.6343, 0.7675], ["O", 0.1679, 0.2283, 0.6014], ["O", 0.3073, 0.442, 0.4948], ["Al", 0.9077, 0.0668, 0.6264], ["O", 0.6499, 0.4442, 0.2055], ["O", 0.4626, 0.3097, 0.8228], ["Mg", 0.4922, 0.4812, 0.4044], ["Mg", 0.1587, 0.8059, 0.9964], ["O", 0.0385, 0.3732, 0.7522], ["Al", 0.5262, 0.3141, 0.6813], ["Mg", 0.3784, 0.9884, 0.9089], ["O", 0.0126, 0.183, 0.33], ["O", 0.9243, 0.9997, 0.4945], ["Mg", 0.2134, 0.6832, 0.2396], ["Al", 0.21, 0.9361, 0.4524], ["O", 0.5788, 0.8542, 0.2827], ["O", 0.1391, 0.5888, 0.3755], ["Al", 0.3526, 0.5263, 0.1302], ["Mg", 0.7047, 0.8618, 0.6112], ["Mg", 0.9838, 0.3291, 0.2595], ["O", 0.9046, 0.218, 0.6365], ["O", 0.5326, 0.667, 0.439], ["O", 0.0442, 0.0346, 0.7089], ["O", 0.1, 0.8317, 0.4931], ["O", 0.1787, 0.3476, 0.284], ["O", 0.2238, 0.3359, 0.9407]]}, "run_times": ["r²SCAN and HSE06 on the channel's crystal in our DFT code (8 atoms): 64 s on 16 vCPUs (AMD EPYC).", "melt and quench of the insulator on the channel with PET-MAD, 10 runs (288 atoms): 866 to 2,105 s each on 16 vCPUs (AMD EPYC, Intel Xeon).", "r²SCAN relaxation of the stack in our DFT code, 10 runs (288 atoms): 220 to 825 s each on 16 vCPUs (AMD EPYC, Intel Xeon).", "melt, quench and vibrations of the glass with PET-MAD, on its energy's gradient, 6 runs (127 atoms): 3,859 to 5,765 s each on 4 vCPUs (AMD EPYC).", "r²SCAN relaxation of the glass in our DFT code, 6 runs (127 atoms): 131 to 364 s each on 16 vCPUs (AMD EPYC, Intel Xeon).", "levels of the glass in our DFT code, once with HSE06 and twice with dielectric-dependent PBE0, 6 runs (127 atoms): 166 to 451 s each on 16 vCPUs (AMD EPYC, Intel Xeon)."]}